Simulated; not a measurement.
{"formula": "Lu(HSeO3)(SeO3)·2H2O", "space_group": "P2_12_12_1", "property": "band gap", "method": {"name": "HSE06, without phonons or spin–orbit coupling, but for the values that name the coupling", "program": "dft"}, "notes": ["HSE06's band edges were sought on its k-mesh, at points where the ground state's bands lie at or near their edges, and where its own levels pointed to a narrower gap. So a place that symmetry doesn't fix is usually taken from those bands, and is only rough.", "Coordinates of k are in the reciprocal axes of the conventional cell."], "structure": {"cell": {"a": 6.468, "b": 6.789, "c": 15.836}, "sites": [["Lu", "4a", 0.1228, 0.118, 0.2171], ["H", "4a", 0.0412, 0.2545, 0.8985], ["H", "4a", 0.025, 0.4263, 0.1016], ["H", "4a", 0.1084, 0.2569, 0.0399], ["H", "4a", 0.182, 0.0764, 0.9167], ["H", "4a", 0.1858, 0.167, 0.5483], ["Se", "4a", 0.129, 0.3269, 0.4229], ["Se", "4a", 0.1508, 0.3767, 0.7268], ["O", "4a", 0.0368, 0.8882, 0.699], ["O", "4a", 0.0572, 0.2074, 0.5176], ["O", "4a", 0.1095, 0.9093, 0.1014], ["O", "4a", 0.0878, 0.1684, 0.9438], ["O", "4a", 0.1119, 0.3087, 0.0986], ["O", "4a", 0.1467, 0.1206, 0.362], ["O", "4a", 0.1852, 0.4392, 0.2598], ["O", "4a", 0.1906, 0.8008, 0.2667]], "relaxed_in": "r²SCAN+rVV10", "starting_structure": "a measured one from the Crystallography Open Database"}, "values": {"band_gap_eV": 6.13, "gap_type": "indirect", "valence_top_at": "zone-boundary point k = (0, 0, 0.5)", "conduction_bottom_at": "near k = (0.47, 0.23, 0)", "least_direct_gap_eV": 6.26, "least_direct_gap_at": "Γ", "band_gap_with_spin_orbit_eV": 6.1}, "ground_state": {"method": "r²SCAN+rVV10", "program": "dft", "energy_above_hull_meV_per_atom": 0, "band_gap_eV": 5.01, "magnetic_order": "none"}, "notes_on_the_results": {"notes": ["The gap with spin–orbit coupling is HSE06's, less the 0.03 eV that the coupling takes from the gap in r²SCAN on this structure."], "on_the_method": {"known_error": "In our tests on 19 crystals other than halides to which it gave over 6 eV, HSE06 missed the measured gap, mostly an edge of absorption, by 0.65 eV on average, and was usually too narrow."}}, "run_times": {"this_property": ["HSE06 single point with band energies (64 atoms, 8 k-points, bands at 8 k-points): 1.7 min on 16 vCPUs (AMD EPYC).", "r²SCAN single point, 2 runs (64 atoms): 14 s (18 k-points) and 23 s (60 k-points) on 16 vCPUs (AMD EPYC).", "r²SCAN single point with band energies, 3 runs (64 atoms, 18 k-points): from 27 s (bands at 7 k-points) to 88 s (bands at 37 k-points) on 16 vCPUs (Intel Xeon), summing to 2.9 min.", "r²SCAN+SOC single point with band energies (64 atoms, 18 k-points, with a search for the band edges over many further k-points): 7.3 min on 16 vCPUs (AMD EPYC).", "Together these used 3.4 vCPU-hours.", "Of these, the runs added for a study of the band edges with spin–orbit coupling (methods run: r²SCAN, r²SCAN+SOC) used 2.9 vCPU-hours.", "A calculation may also rest on runs that weren't added for it."]}}